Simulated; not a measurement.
{"formula": "Zr5Rh2In4", "space_group": "Pbam", "property": "plasma frequency and Fermi velocity", "method": {"name": "r²SCAN", "program": "The DFT code and BoltzTraP2 26.3.1", "known_error": "In our tests on 28 metals, its plasma frequencies missed the measured ones by 13% in the median and were mostly too high, most of all in the magnets Fe and FeSn, at 1.7 and 2.6 times the measured."}, "notes": ["BoltzTraP2 interpolated the bands from 1512 irreducible k-points. The sums over the Fermi surface are at 300 K, without spin–orbit coupling. The plasma frequency is Drude's, unscreened. All electrons are taken to have one mean free path λ, which isn't calculated. Correlations that make electrons heavier are left out."], "values": {"plasma_frequency_eV": 2.53, "rms_fermi_velocity_1e5_m_per_s": 4.47, "resistivity_times_mean_free_path_1e-16_ohm_m2": 35.7, "lowest_plasma_frequency_eV": 1.03, "highest_plasma_frequency_eV": 3.99, "resistivity_times_mean_free_path_along_best_axis_1e-16_ohm_m2": 15.0, "resistivity_times_mean_free_path_along_worst_axis_1e-16_ohm_m2": 176}, "structure": {"cell": {"a": 7.601, "b": 17.472, "c": 3.406}, "sites": [["Zr", "2a", 0, 0, 0], ["Zr", "4g", 0.1387, 0.4193, 0], ["Zr", "4g", 0.2385, 0.7219, 0], ["Rh", "4h", 0.0533, 0.3069, 0.5], ["In", "4h", 0.0596, 0.8501, 0.5], ["In", "4h", 0.1984, 0.5675, 0.5]], "relaxed_in": "r²SCAN", "starting_structure": "a measured one from the Crystallography Open Database"}, "ground_state": {"method": "r²SCAN", "program": "dft", "energy_above_hull_meV_per_atom": 0, "magnetic_order": "none"}, "notes_on_the_results": {"notes": ["The plasma frequency is 3.99 eV along c, 1.51 along a and 1.03 along b, with a root mean square of 2.53.", "The resistivity times λ is 15.0 × 10⁻¹⁶ Ω m² along c, 86.5 along a and 176 along b, with a harmonic mean of 35.7."]}, "run_times": {"this_property": ["r²SCAN single point with band energies, 10 runs (22 atoms, 108 k-points): from 19 s (bands at 45 k-points) to 2.0 min (bands at 756 k-points) on 16 vCPUs (AMD EPYC), summing to 11 min.", "BoltzTraP2, band interpolation and Boltzmann transport, 5 runs (22 atoms, 11 bands): from 2 s (45 irreducible k-points) to 10 s (1,512 irreducible k-points) on 4 vCPUs (AMD EPYC), summing to 21 s.", "Together these used 2.8 vCPU-hours."]}}